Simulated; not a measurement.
{"formula": "Ce2ZrTiN5", "space_group": "Cmc2_1", "property": "orbital make-up of the electronic states", "method": {"name": "r²SCAN, with Löwdin's projections of the states", "program": "our DFT code", "known_error": "In our tests on 61 crystals, our DFT code and VASP agreed within 0.05 eV on a centre and 1 point on a share nine times in ten, but another choice of orbitals often changes a share by 10 to 60% of itself, and typically moves a centre by 0.1 eV, or by 0.3 for an early metal's d and 0.7 for a metal's p."}, "notes": ["Our DFT code projects the states on free atoms' orbitals, made orthogonal by Löwdin's method, and our own script averages over energy, so counts and shares are approximate.", "A shell's centre is the mean energy of the middle 80% of its filled states, over all its element's atoms, and its marks are the means around their 10% and 90% points. Its count includes its share of the bonds, so a formally empty shell has one too.", "What a shell has below the lowest energy that is counted, as in the 2s bands of N, O and F, is left out, so its count can be short.", "Energies are from the Fermi level, and states are counted down to −12 eV. A shell may have gaps between its marks, so its centre is a mean and needn't be a level. Weight in a distant band can pull a mark far out, and the centre too.", "Densities of states are of both spins, and are converged to about 5%, except beside narrow peaks and in dips. Those at the Fermi level are averaged over about 0.1 eV, so beside a steep edge they take in its tail.", "The rest of the states lies in shells that aren't named, such as most elements' outer s, or in no orbital, as between the atoms. Most metals' empty p shells aren't projected on, so their neighbours' counts and shares take in part of that weight.", "The d shell of Ce is wide enough to take in part of the neighbours' states, so its weight in the filled states and at the Fermi level can be too high.", "These states are calculated without spin–orbit coupling, which would split Ce 4f.", "The remaining notes are on the crystal's structure and ground state.", "r²SCAN leaves the 4f electron of trivalent Ce at the Fermi level, which can make an insulator a metal. A partly filled 4f shell has several states in r²SCAN, and a calculation can end in one that is up to 0.1 eV per atom above the lowest.", "r²SCAN can give a metal moments that are too large, or that the real one lacks, and can choose the wrong order."], "caution": "The crystal's structure or ground state is in some doubt; see the notes after the results.", "values": {"filled_shells": {"Ce 5d": {"electrons_per_atom": 1.5, "centre_eV": -3.54, "lower_mark_eV": -4.9, "upper_mark_eV": -2.1}, "Ce 4f": {"electrons_per_atom": 1.0, "centre_eV": -1.33, "lower_mark_eV": -3.4, "upper_mark_eV": 0.0}, "Zr 4d": {"electrons_per_atom": 2.0, "centre_eV": -3.77, "lower_mark_eV": -4.9, "upper_mark_eV": -2.2}, "Ti 3d": {"electrons_per_atom": 2.2, "centre_eV": -3.68, "lower_mark_eV": -4.8, "upper_mark_eV": -2.2}, "N 2p": {"electrons_per_atom": 4.0, "centre_eV": -3.24, "lower_mark_eV": -4.7, "upper_mark_eV": -1.8}}, "states_at_the_fermi_level_per_eV_per_atom": 0.5, "shares_at_the_fermi_level_percent": {"Ce 4f": 90, "Ce 5d": 5, "Zr 4d": 2, "N 2p": 2, "Ti 3d": 1, "the rest": 1}, "states_at_the_fermi_level_per_eV_per_atom_of_its_element": {"Ce 5d": 0.1, "Ce 4f": 2.02, "Zr 4d": 0.11, "Ti 3d": 0.029, "N 2p": 0.018}}, "structure": {"cell": {"a": 3.383, "b": 13.527, "c": 10.456}, "sites": [["Ce", "4a", 0, 0.1122, 0], ["Ce", "4a", 0, 0.1392, 0.4089], ["Zr", "4a", 0, 0.2153, 0.692], ["Ti", "4a", 0, 0.4827, 0.224], ["N", "4a", 0, 0.0532, 0.6459], ["N", "4a", 0, 0.2804, 0.0381], ["N", "4a", 0, 0.3085, 0.3181], ["N", "4a", 0, 0.375, 0.6825], ["N", "4a", 0, 0.4938, 0.9044]], "relaxed_in": "r²SCAN", "starting_structure": "a calculated one from the Alexandria database"}, "ground_state": {"method": "r²SCAN", "program": "our DFT code", "energy_above_hull_meV_per_atom": 36, "magnetic_order": "antiferromagnetic", "kind_of_order_is_decided_in_this_method": false}, "notes_on_the_results": {"notes": ["Within 1.5 eV of the Fermi level the density of states, per eV and atom and averaged over about 0.1 eV, is highest (3.16) at +1.15 eV. Unaveraged, it is under 0.002, as in a gap or a very light band, from about −1.05 to −0.35 eV.", "The remaining notes are on the crystal's structure and ground state.", "The magnetic order is undecided, since the lowest states are too close to rank with confidence."]}, "run_times": {"this_property": ["Our DFT code, r²SCAN single point with density of states (36 atoms, 132 k-points, 665-point k-mesh for the density of states, spin-polarised): 23 min on 16 vCPUs (Intel Xeon)."]}}